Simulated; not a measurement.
{"formula": "La8Ge3PTe4", "space_group": "R-3m", "property": "relaxed structure and formation energy", "method": {"name": "r²SCAN+rVV10", "program": "dft"}, "notes": ["A learned potential took the relaxation's first steps, and DFT finished it. No distortion of lower symmetry was looked for, except any that an order of spins or orbitals brings, so the crystal may be unstable against one.", "The values with spin–orbit coupling rest on a further run, with no atom moved. All the others leave it out.", "The hull is built from a list of measured and predicted phases of these elements, in the same method. Most of those were relaxed by a learned potential and then loosely by DFT, which in a few left the potential's cell as it was.", "The states at the Fermi level are averaged over about 0.1 eV.", "A label such as La1 counts that element's sites, in the structure's order.", "Our list of phases has no other structure of this formula, so none was compared."], "values": {"formation_energy_eV_per_atom": -1.609, "energy_above_hull_meV_per_atom": 0, "cohesive_energy_eV_per_atom": 5.33, "band_gap_eV": 0.0, "states_at_fermi_level_per_eV_per_atom": 0.2, "unenhanced_sommerfeld_coefficient_mJ_per_K2_per_mol_of_atoms": 0.48, "density_g_per_cm3": 6.06, "volume_Å3_per_atom": 32.02, "magnetic_order": "none", "formation_energy_with_spin_orbit_eV_per_atom": -1.607, "band_gap_with_spin_orbit_eV": 0.0, "states_at_fermi_level_with_spin_orbit_per_eV_per_atom": 0.21, "dimensions_of_bonding": 3, "is_polar": false, "nearest_neighbours_Å": {"La–P": 3.05, "La–Ge": 3.06, "La–Te": 3.29}, "neighbours": {"La1": "3 Ge at 3.07 Å and 3 Te at 3.29 Å", "La2": "1 P at 3.05 Å, 2 Ge at 3.06 Å and 3 Te (2 at 3.30 and 1 at 3.31 Å) [LaPTe₃, all to one side, with angles of 85, 91 and 174°]", "Ge": "6 La (4 at 3.06 and 2 at 3.07 Å) [octahedron, angles 86 to 94°]", "P": "6 La at 3.05 Å [PLa₆ octahedron, angles 87 to 93°]", "Te1": "6 La at 3.31 Å [TeLa₆ octahedron, angles 85 to 95°]", "Te2": "6 La (2 at 3.29 and 4 at 3.30 Å) [TeLa₆ octahedron, angles 85 to 95°]"}, "lowest_mixture_of_other_formulas": [{"formula": "La6Ge2PTe3", "space_group": "C2/m", "share_of_atoms": 0.75, "formation_energy_eV_per_atom": -1.643, "structure_is_from": "Alexandria"}, {"formula": "La2GeTe", "space_group": "R-3m", "share_of_atoms": 0.25, "formation_energy_eV_per_atom": -1.494, "structure_is_from": "Alexandria"}], "energy_above_that_mixture_meV_per_atom": -3}, "structure": {"cell": {"a": 8.91, "c": 22.354}, "sites": [["La", "6c", 0, 0, 0.2419], ["La", "18h", 0.1662, 0.8338, 0.5741], ["Ge", "9d", 0.5, 0, 0.5], ["P", "3b", 0, 0, 0.5], ["Te", "3a", 0, 0, 0], ["Te", "9e", 0.5, 0, 0]], "relaxed_in": "r²SCAN+rVV10", "before_relaxation": {"source": "a calculated one from the Alexandria database", "space_group": "R-3m", "cell": {"a": 8.932, "c": 22.392}, "sites": [["La", "6c", 0, 0, 0.2421], ["La", "18h", 0.1658, 0.8342, 0.5742], ["Ge", "9d", 0.5, 0, 0.5], ["P", "3b", 0, 0, 0.5], ["Te", "3a", 0, 0, 0], ["Te", "9e", 0.5, 0, 0]]}}, "notes_on_the_results": {"notes": ["Through its 3 Te, La1 shares edges with 3 La, and corners with 9 La (La–Te–La 85 to 180°). Through its 1 P and 3 Te, La2 shares edges with 5 La, and corners with 10 La (La–P/Te–La 85 to 180°). That count leaves out Ge.", "The formation energy is relative to double hcp La, diamond Ge, black P (measured enthalpies usually start from red P or else from white P, which lies higher) and trigonal Te.", "The relaxed crystal is itself among the listed phases, one from Alexandria.", "No lower state came from starting with parallel spins."], "on_the_method": {"known_error": "On compounds with a large volume per atom in our tests, it missed measured formation enthalpies by 0.06 eV per atom and volumes by 1.7% on average. Its competing phases and elements may have used any of our builds. Put on one zero, their energies agreed within 0.13 meV per atom in nine of ten, but about one magnetic run in fifty ended in another state."}}, "run_times": {"relaxation_and_ground_state": ["The learned potential PET-MAD, first guess at the structure, which DFT may not use (16 atoms): 13 s on 4 vCPUs (AMD EPYC).", "r²SCAN+rVV10 single point, 2 runs (16 atoms): 21 s (4×4×4 k-mesh, light settings) and 28 s (25 k-points, spin-polarised) on 4 vCPUs (AMD EPYC).", "r²SCAN+rVV10 single point, 3 runs (16 atoms): from 9 s (4×4×4 k-mesh, spin-polarised, light settings) to 19 s (432 k-points) on 16 vCPUs (AMD EPYC), summing to 38 s.", "r²SCAN+rVV10 relaxation (16 atoms, 108 k-points, 5 steps): 16 s on 16 vCPUs (AMD EPYC).", "r²SCAN+rVV10 single point with band energies (16 atoms, 108 k-points, bands at 60 k-points): 21 s on 16 vCPUs (AMD EPYC).", "r²SCAN+rVV10 single point with density of states (16 atoms, 50 k-points, 400-point k-mesh for the density of states): 16 s on 16 vCPUs (AMD EPYC).", "r²SCAN+rVV10+SOC single point with density of states (16 atoms, 50 k-points, 400-point k-mesh for the density of states): 33 s on 16 vCPUs (AMD EPYC).", "Together these used 37 vCPU-minutes."]}}